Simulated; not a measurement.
{"formula": "Rb2InMoF6", "space_group": "Fm-3m", "property": "electric field gradients and quadrupole couplings", "method": {"name": "r²SCAN+U (U = 2.7 eV on Mo)", "program": "dft", "known_error": "In our tests on 74 crystals, none a known magnet or with a U, 83 quadrupole couplings lay typically 10% from the measured ones, but small ones can be far off, and in four salts with nearly degenerate d orbitals Fe's Mössbauer splittings were mostly 1.6 to 3 times too large."}, "notes": ["The gradients are for atoms at rest. Vzz is the tensor's principal value of largest size. A coupling is the size of eQVzz/h, for the isotope's tabulated quadrupole moment Q (Stone, IAEA, INDC(NDS)-0833, 2021).", "Spin–orbit coupling is left out, which can move the gradients at and beside In. In our tests it moved some heavy elements' by next to nothing, and Bi's in Bi₂Se₃ by over half.", "The gradients are those of the magnetic state, whose order, uneven filling of the orbitals or slight distortion can give a site a gradient or an asymmetry that the structure's symmetry forbids. Where it makes a site's atoms differ, the largest is given. An NQR line leaves out the hyperfine field of that order, which would split it.", "The remaining notes are on the crystal's structure and ground state.", "The gap in r²SCAN+U may be too narrow, but a U on Mo or W can also open a gap in a crystal that is really a metal.", "r²SCAN+U can choose the wrong magnetic order, or give one to a crystal that really has none."], "caution": "The crystal's structure or ground state is in some doubt; see the notes after the results.", "values": {"sites": {"Rb": {"Vzz_1e21_V_per_m2": 0.0}, "In": {"Vzz_1e21_V_per_m2": -0.006, "asymmetry": 0.0, "isotope": "115In", "quadrupole_coupling_size_MHz": 0.112, "highest_NQR_line_MHz": 0.019}, "Mo": {"Vzz_1e21_V_per_m2": 0.007, "asymmetry": 0.0, "isotope": "95Mo", "quadrupole_coupling_size_MHz": 0.0036, "highest_NQR_line_MHz": 0.0011}, "F": {"Vzz_1e21_V_per_m2": 6.94, "asymmetry": 0.0, "Vzz_axis": "along ⟨100⟩ (towards a neighbouring Mo)"}}}, "structure": {"cell": {"a": 9.225}, "sites": [["Rb", "8c", 0.25, 0.25, 0.25], ["In", "4a", 0, 0, 0], ["Mo", "4b", 0.5, 0.5, 0.5], ["F", "24e", 0.2764, 0, 0]], "relaxed_in": "r²SCAN+U (U = 2.7 eV on Mo)", "starting_structure": "a calculated one from the Alexandria database"}, "ground_state": {"method": "r²SCAN+U", "program": "dft", "energy_above_hull_meV_per_atom": 78, "magnetic_order": "antiferromagnetic"}, "notes_on_the_results": {"notes": ["Among the atoms of F, Vzz lies along 3 different directions.", "By Löwdin's projections, F's p orbital along the axis of Vzz holds 1.80 electrons, and the two across it 1.94 each on average. These counts move charge from anions to cations, so they compare only between sites with like neighbours, and to about 0.03 electron. In our tests an imbalance of under 0.2 electron followed the gradient poorly.", "The remaining notes are on the crystal's structure and ground state.", "The lowest calculated mixture of competing phases rests on the fitted energy of Mo, with which that metal's compounds are usually off by 0.1 eV for each of its atoms, and seldom by over 0.3. Alloys and other metal-rich compounds of Mo are left out in r²SCAN+U, and one of them might lower the mixture."]}, "run_times": {"this_property": ["r²SCAN+U single point with electric field gradients (20 atoms, 108 k-points, spin-polarised): 15 s on 16 vCPUs (Intel Xeon).", "r²SCAN+U single point (20 atoms, 108 k-points, spin-polarised): 17 s on 16 vCPUs (Intel Xeon).", "Together these used 8.5 vCPU-minutes."]}}